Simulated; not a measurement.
{"formula": "MgCd3Br8", "space_group": "R-3m", "property": "band gap", "method": {"name": "HSE06, without phonons or spin–orbit coupling, but for the values that name the coupling", "program": "dft"}, "notes": ["HSE06's band edges were sought on its k-mesh, at points where the ground state's bands lie at or near their edges, and where its own levels pointed to a narrower gap. So a place that symmetry doesn't fix is usually taken from those bands, and is only rough.", "The change that spin–orbit coupling makes to the gap is from HSE06 made self-consistent with it.", "Coordinates of k are in the reciprocal axes of the conventional cell."], "values": {"band_gap_eV": 4.16, "gap_type": "indirect, but nearly direct", "valence_top_at": "near k = (0.39, 0.33, 0.06)", "conduction_bottom_at": "Γ", "least_direct_gap_eV": 4.19, "least_direct_gap_at": "Γ", "band_gap_with_spin_orbit_eV": 4.04, "gap_type_with_spin_orbit": "direct", "valence_top_with_spin_orbit_at": "Γ", "least_direct_gap_with_spin_orbit_eV": 4.04}, "structure": {"cell": {"a": 7.894, "c": 18.882}, "sites": [["Mg", "3a", 0, 0, 0], ["Cd", "9e", 0.5, 0, 0], ["Br", "6c", 0, 0, 0.2502], ["Br", "18h", 0.1617, 0.8383, 0.0817]], "relaxed_in": "r²SCAN+rVV10", "starting_structure": "a calculated one from the Alexandria database"}, "ground_state": {"method": "r²SCAN+rVV10", "program": "dft", "energy_above_hull_meV_per_atom": 5, "band_gap_eV": 3.54, "magnetic_order": "none"}, "notes_on_the_results": {"notes": ["The remaining notes are on the crystal's structure and ground state.", "The crystal's relaxation began in space group C2/m with 12 atoms in the primitive cell, and ended within 0.03 Å of the higher symmetry of space group R-3m."], "on_the_method": {"known_error": "In our tests on ten ionic halides to which it gave 4 to 6 eV, HSE06 was 1.1 to 2.6 eV narrower than the measured band gap."}}, "run_times": {"this_property": ["HSE06 single point with band energies (12 atoms, 16 k-points, bands at 6 k-points): 22 s on 16 vCPUs (Intel Xeon).", "r²SCAN+SOC single point with band energies (12 atoms, 24 k-points, with a search for the band edges over many further k-points): 11 s on 16 vCPUs (Intel Xeon).", "HSE06+SOC single point with band energies (12 atoms, 16 k-points, bands at 1 k-point): 2.7 min on 16 vCPUs (Intel Xeon).", "r²SCAN single point, 2 runs (12 atoms): 20 s (3×3×3 k-mesh) and 49 s (5×5×5 k-mesh) on 4 vCPUs (Intel Xeon).", "r²SCAN single point with band energies (12 atoms, 3×3×3 k-mesh, bands at 81 k-points): 10 s on 16 vCPUs (Intel Xeon).", "r²SCAN single point with band energies (12 atoms, 3×3×3 k-mesh, bands at 43 k-points): 28 s on 4 vCPUs (Intel Xeon).", "Together these used 61 vCPU-minutes."]}}